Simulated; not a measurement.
{"formula": "KBi4F13", "space_group": "I-4", "property": "point defect", "of": {"defect": "Ba on K's site"}, "method": {"name": "HSE06 supercell at one k-point, with the atoms held where r²SCAN left them after a search in PBEsol, and corrected for its size", "program": "VASP 6.6.1, with our DFT code for the band gap and the permittivities, and pydefect 0.10.1 for the correction"}, "notes": ["Charges from +1 to −1 were calculated, in a supercell of 72 atoms whose images lie 11.1 Å apart. There, at one mean-value k-point, away from Γ, VASP relaxed eleven defect structures with PBEsol, and then, with r²SCAN, the best at each charge that the defect held. A relaxation stops, often at its first step in the second functional, once it is predicted to gain under 4 meV more in the first or 8 meV in the second, and that gain is counted. One that runs out of steps may have up to 50 meV left. The size correction (after Kumagai and Oba) uses a static permittivity of 19 to 31 by axis.", "This Ba has its usual valence at a charge of +1, so at −1 the last electrons may be trapped on the host's atoms beside it. Only the nearest neighbours are listed, so longer bonds may be left out.", "In such a compound of Bi, HSE06's gap may be too wide as well as too narrow, and the levels' depths err with it.", "The remaining notes are on the crystal's structure and ground state.", "Without spin–orbit coupling, the gap in r²SCAN of a compound of Pb, Bi or Po can be far wider than the real one, as it is in PbTe and Bi₂Te₃.", "With spin–orbit coupling a gap in r²SCAN is usually too narrow, so it needn't be nearer the real one than the gap without."], "caution": "Some of these results are doubtful; see the notes after them.", "values": {"host_band_gap_eV": 6.61, "stable_charges": null, "transition_levels": [{"charges": "+1/-1", "above_valence_band_eV": null, "below_conduction_band_eV": null}]}, "structure": {"cell": {"a": 9.131, "c": 6.227}, "sites": [["K", "2a", 0, 0, 0], ["Bi", "8g", 0.0552, 0.2998, 0.5072], ["F", "2c", 0, 0.5, 0.25], ["F", "8g", 0.0636, 0.3579, 0.893], ["F", "8g", 0.0879, 0.8561, 0.6723], ["F", "8g", 0.118, 0.7664, 0.2759]], "relaxed_in": "r²SCAN", "starting_structure": "a guess, made by putting other elements into another crystal's structure, and relaxing or resizing it with learned potentials"}, "ground_state": {"method": "r²SCAN", "program": "our DFT code", "energy_above_hull_meV_per_atom": 0, "magnetic_order": "none"}, "notes_on_the_results": {"notes": ["VASP then ran HSE06 on three of the defect's structures and on the perfect cell, with the atoms held. Those are the states that were stable in r²SCAN or might become so, and the hybrid hasn't tested any other charge. The valence-band top is the perfect cell's highest level, moved by r²SCAN's step from its k-point to the true top, and the gap of 6.6 eV is HSE06's by our DFT code. These values leave out spin–orbit coupling, which narrows the ground state's gap by 0.80 eV.", "The study in r²SCAN has these doubts. An electron traps itself beside it by 1.53 eV, and in the perfect crystal by 1.45 eV, so the defect hardly binds it, and the energy and levels at a charge of 0 aren't counted. The hybrid ran only on its structures, so a level beside a charge of 0 isn't settled here either.", "As the Fermi level rises through the gap, the defect's charge seems to go from +1 to −1. (+1/−1) isn't settled, and came out 5.63 eV above the valence-band top and 0.98 eV below the conduction-band bottom. It takes more than one electron at once (negative U), and there the charge 0 lies 0.28 eV higher.", "Counting from the valence-band top, the study from r²SCAN's energies, in the same gap, has (+1/0) at 5.07 eV; (0/−1) unsettled at 6.20 eV. That study's energy at a charge of 0 isn't plain r²SCAN's, whose self-interaction tends to spread a carrier. The trapped electron's energy is taken from its orbital, as calculated in the same structure without that carrier. Not all of that study's levels are settled.", "At a charge of +1, it has 8 F at 2.60 to 2.85 Å, where K had 8 F at 2.56 to 2.94 Å. At a charge of −1, it has 9 F at 2.62 to 3.15 Å, where K had 8 F at 2.56 to 2.94 Å, and 2 F atoms have moved 0.8 Å off their sites.", "With self-interaction taken out, the study in r²SCAN traps an electron 1.53 eV from the conduction-band bottom, at a charge of 0. Methods can differ by half an eV or more on such a carrier, even on one structure.", "At a charge of −1 the extra electrons spread widely from each of the search's usual starting structures that settled in PBEsol, whose conduction band lies too low. So four distorted starting structures were relaxed again at a k-point where that band lies 0.12 eV higher. The lowest structure that kept those electrons localised was relaxed in r²SCAN at the usual k-point, and kept them there too."], "on_the_method": {"known_error": "Twenty donors' levels were 0.13 eV from measured ones on average, but the eight deeper than 0.1 eV were 0.3 off and the worst 1.2."}}, "run_times": {"this_property": ["Our DFT code, HSE06 single point with band energies (18 atoms, 3×3×3 k-mesh, bands at 3 k-points): 64 s on 16 vCPUs (Intel Xeon).", "Our DFT code, r²SCAN single point with band energies (18 atoms, 5×5×5 k-mesh, bands at 4 k-points): 26 s on 4 vCPUs (Intel Xeon).", "Our DFT code, r²SCAN DFPT Γ-point phonons, permittivity and Born charges with their ground state (18 atoms, 32 k-points, further k-points of its own for the field's response): 33 s on 16 vCPUs (AMD EPYC).", "pydefect, finite-size charge corrections, 21 runs: 2 to 3 s each on 4 vCPUs, summing to 55 s.", "Its runs, timed or not, include those on the perfect crystal, and the semilocal search for the defect's structures."]}}